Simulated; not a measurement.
{"formula": "Nb2MnSi2", "space_group": "C2/m", "property": "orbital make-up of the electronic states", "method": {"name": "r²SCAN, with Löwdin's projections of the states", "program": "our DFT code", "known_error": "In our tests on 61 crystals, our DFT code and VASP agreed within 0.05 eV on a centre and 1 point on a share nine times in ten, but another choice of orbitals often changes a share by 10 to 60% of itself, and typically moves a centre by 0.1 eV, or by 0.3 for an early metal's d and 0.7 for a metal's p."}, "notes": ["Our DFT code projects the states on free atoms' orbitals, made orthogonal by Löwdin's method, and our own script averages over energy, so counts and shares are approximate.", "A shell's centre is the mean energy of the middle 80% of its filled states, over all its element's atoms, and its marks are the means around their 10% and 90% points. Its count includes its share of the bonds, so a formally empty shell has one too.", "Energies are from the Fermi level, and states are counted down to −12 eV, or −17 for Nb 4d and Si 3p. A shell may have gaps between its marks, so its centre is a mean and needn't be a level. Weight in a distant band can pull a mark far out, and the centre too.", "Densities of states are of both spins, and are converged to about 5%, except beside narrow peaks and in dips. Those at the Fermi level are averaged over about 0.1 eV, so beside a steep edge they take in its tail.", "The rest of the states lies in shells that aren't named, such as most elements' outer s, or in no orbital, as between the atoms. Most metals' empty p shells aren't projected on, so their neighbours' counts and shares take in part of that weight.", "The remaining notes are on the crystal's structure and ground state.", "r²SCAN can give a metal moments that are too large, or that the real one lacks, and can choose the wrong order."], "values": {"filled_shells": {"Nb 4d": {"electrons_per_atom": 4.4, "centre_eV": -2.72, "lower_mark_eV": -6.4, "upper_mark_eV": -0.7}, "Mn 3d": {"electrons_per_atom": 5.9, "centre_eV": -2.47, "lower_mark_eV": -4.6, "upper_mark_eV": -0.8}, "Si 3p": {"electrons_per_atom": 2.9, "centre_eV": -4.18, "lower_mark_eV": -7.2, "upper_mark_eV": -2.0}}, "states_at_the_fermi_level_per_eV_per_atom": 0.35, "mean_states_per_eV_per_atom_in_ranges_from_the_fermi_level": {"−1.5 to 0 eV": 0.59, "−0.3 to 0 eV": 0.4, "0 to 0.3 eV": 0.48, "0 to 1.5 eV": 0.67}, "shares_at_the_fermi_level_percent": {"Nb 4d": 55, "Mn 3d": 31, "Si 3p": 8, "the rest": 6}, "states_at_the_fermi_level_per_eV_per_atom_of_its_element": {"Nb 4d": 0.49, "Mn 3d": 0.56, "Si 3p": 0.069}}, "structure": {"cell": {"a": 10.101, "b": 3.593, "c": 9.245, "beta": 118.72}, "sites": [["Nb", "4i", 0.0179, 0, 0.1837], ["Nb", "4i", 0.1892, 0, 0.6087], ["Mn", "4i", 0.2881, 0, 0.1339], ["Si", "4i", 0.3687, 0, 0.9354], ["Si", "4i", 0.4752, 0, 0.613]], "relaxed_in": "r²SCAN", "starting_structure": "a calculated one from the Alexandria database"}, "ground_state": {"method": "r²SCAN", "program": "our DFT code", "energy_above_hull_meV_per_atom": 73, "magnetic_order": "antiferromagnetic"}, "notes_on_the_results": {"notes": ["Within 1.5 eV of the Fermi level the density of states, per eV and atom and averaged over about 0.1 eV, is highest (0.83) at +0.80 eV. Within 1.5 eV of the Fermi level it is lowest (0.35) at −0.05 eV."]}, "run_times": {"this_property": ["Our DFT code, r²SCAN single point with density of states (20 atoms, 363 k-points, 1,444-point k-mesh for the density of states, spin-polarised): 7.4 min on 16 vCPUs (Intel Xeon)."]}}